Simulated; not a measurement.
{"formula": "Ca2RhPt2", "space_group": "Immm", "property": "electric field gradients and quadrupole couplings", "method": {"name": "r²SCAN", "program": "dft", "known_error": "These runs use's own PAW data, which differ from the ground state's."}, "notes": ["The gradients are for atoms at rest. Vzz is the tensor's principal value of largest size. A coupling is the size of eQVzz/h, for the isotope's tabulated quadrupole moment Q (Stone, IAEA, INDC(NDS)-0833, 2021).", "Spin–orbit coupling is left out, which can move the gradients at and beside Pt. In our tests it moved some heavy elements' by next to nothing, and Bi's in Bi₂Se₃ by over half.", "We haven't compared a gradient at Pt with measurement, so the known error doesn't cover it."], "caution": "Some of these results are doubtful; see the notes after them.", "values": {"sites": {"Ca": {"Vzz_1e21_V_per_m2": -2.55, "asymmetry": 0.23, "isotope": "43Ca", "quadrupole_coupling_size_MHz": 2.52, "highest_NQR_line_MHz": 0.537}, "Rh": {"Vzz_1e21_V_per_m2": 3.29, "asymmetry": 0.55}, "Pt": {"Vzz_1e21_V_per_m2": -17.8, "asymmetry": 0.86, "Vzz_axis": "along b (towards a neighbouring Pt)"}}}, "structure": {"cell": {"a": 4.504, "b": 5.294, "c": 8.667}, "sites": [["Ca", "4i", 0, 0, 0.3025], ["Rh", "2b", 0, 0.5, 0.5], ["Pt", "4g", 0, 0.2545, 0]], "relaxed_in": "r²SCAN", "starting_structure": "a calculated one from the Alexandria database"}, "ground_state": {"method": "r²SCAN", "program": "dft", "energy_above_hull_meV_per_atom": 48, "magnetic_order": "none"}, "notes_on_the_results": {"notes": ["By Löwdin's projections in the DFT code, Pt's d orbitals hold 9.07 electrons, and dxy + dx²−y² − (dxz + dyz)/2 − dz² is +0.16, with z along the axis of Vzz. These counts move charge from anions to cations, so they compare only between sites with like neighbours, and to about 0.03 electron. A positive imbalance makes Vzz more positive, but uneven p orbitals, which aren't counted, often outweigh it.", "The gradient at Pt is what is left of large parts that cancel.", "At Ca and Rh, a coarser mesh of k-points may change the gradient by up to a quarter, or by 0.04 × 10²¹ V/m² where it is small.", "Where the asymmetry is near 1, Vzz's sign and axis say little."]}, "run_times": {"this_property": ["r²SCAN single point with electric field gradients (5 atoms, 3,888 k-points): 60 s on 4 vCPUs (Intel Xeon).", "r²SCAN single point with electric field gradients on a coarser k-mesh as a check (5 atoms, 1,944 k-points): 37 s on 4 vCPUs (Intel Xeon).", "r²SCAN single point (5 atoms, 864 k-points): 19 s on 4 vCPUs (AMD EPYC).", "Together these used 7.7 vCPU-minutes."]}}